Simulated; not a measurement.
{"formula": "Ce2U2O7", "space_group": "Fd-3m", "property": "band gap", "method": {"name": "HSE06, without phonons or spin–orbit coupling", "program": "dft", "known_error": "We have no test on such magnets, and in our tests on four magnetic dioxides of actinides HSE06 missed the measured gap by 0.3 eV on average."}, "notes": ["HSE06 with spin–orbit coupling isn't set up here for magnets.", "Spin–orbit coupling, which is left out, splits a partly filled f shell, and may change this gap markedly.", "The remaining notes are on the crystal's structure and ground state.", "The ground state's moments on uranium are the spins alone, without the orbital moments that spin–orbit coupling brings. The real moments on uranium, and their order, may be quite different, or they may vanish.", "r²SCAN+U can choose the wrong magnetic order, or give one to a crystal that really has none."], "caution": "The crystal's structure or ground state is in some doubt; see the notes after the results.", "values": {"band_gap_eV": 0.64, "gap_type": "direct", "valence_top_at": "Γ", "conduction_bottom_at": "Γ", "least_direct_gap_eV": 0.64, "band_gap_with_spin_orbit_eV": null, "sizes_of_the_largest_moments_within_atomic_spheres_μB": {"U": 1.64, "Ce": 0.95}}, "structure": {"origin_choice": 2, "cell": {"a": 11.146}, "sites": [["Ce", "16c", 0, 0, 0], ["U", "16d", 0.5, 0.5, 0.5], ["O", "8a", 0.125, 0.125, 0.125], ["O", "48f", 0.403, 0.125, 0.125]], "relaxed_in": "r²SCAN+U (U = 1 eV on Ce and 1 eV on uranium)", "starting_structure": "a calculated one from the Alexandria database"}, "ground_state": {"method": "r²SCAN+U", "program": "dft", "energy_above_hull_meV_per_atom": 46, "band_gap_eV": 0.0, "band_gap_with_spin_orbit_eV": 0.0, "magnetic_order": "ferromagnetic", "kind_of_order_is_decided_in_this_method": false}, "notes_on_the_results": {"notes": ["Both edges belong to the majority spin.", "The structure was relaxed as a metal's, since r²SCAN+U leaves it no gap.", "The remaining notes are on the crystal's structure and ground state.", "The magnetic order is undecided, since the lowest states are too close to rank with confidence.", "An order of the f orbitals shifts atoms by up to 0.02 Å, which is averaged out in the structure that is given.", "The crystal comes out as a metal with its U, which suits insulators: a U favours moments, and an order of charges or orbitals that would open a gap can be missed.", "Spin–orbit coupling takes the ground state's density of states at the Fermi level from 0.02 to 0.06 per eV per atom."]}, "run_times": {"this_property": ["HSE06 single point with band energies, with its SCF unconverged, 2 runs (22 atoms, 75 k-points, bands at 5 k-points, spin-polarised): 2.5 to 4.4 min each on 16 vCPUs.", "PBEsol+U single point, 2 runs (22 atoms, 2×2×2 k-mesh, spin-polarised): 54 to 84 s each on 4 vCPUs (Intel Xeon).", "PBEsol+U search for the lowest filling of the orbitals (22 atoms, 2×2×2 k-mesh, spin-polarised, light settings): 87 s on 4 vCPUs (AMD EPYC).", "HSE06 single point with band energies, 2 runs (22 atoms, 75 k-points, spin-polarised): 5.3 min (bands at 5 k-points) and 6.3 min (bands at 8 k-points) on 32 vCPUs (AMD EPYC).", "Together these used 8.3 vCPU-hours."]}}